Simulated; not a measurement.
{"formula": "P2O5", "space_group": "Fdd2", "property": "Bader charges", "method": {"name": "r²SCAN, with Bader's analysis of the density", "program": "our DFT code", "known_error": "In our tests on over 100 crystals, our DFT code's and VASP's mean charges of an element differed by 0.01 e in the median, and by about 0.3 e at most, in perchlorates, where our DFT code's match a calculation with all the electrons."}, "notes": ["Sites are numbered by element in the order of the structure's list, and are given only where an element's atoms differ by 0.05 e or more.", "A Bader charge is not an oxidation state: in a salt it's usually smaller, and in an alloy it also counts how the atoms share the space.", "Our own script averages the atoms' charges, and gives any maximum of the density on a bond between two like atoms of a non-metal or metalloid to those atoms.", "The remaining notes are on the crystal's structure and ground state.", "A real form can lie above another if it is made at high pressure or temperature. DFT can also misrank two forms, as r²SCAN puts rutile above anatase, and hcp Co above bcc.", "The gap in r²SCAN is typically 20 to 30% too narrow, by our tests."], "values": {"mean_charges_e": {"P": 3.86, "O": -1.55}, "charges_of_unlike_sites_e": {"O1": -1.57, "O2": -1.59, "O3": -1.49}, "mean_basin_volumes_Å3": {"P": 3.0, "O": 16.3}}, "structure": {"cell": {"a": 8.137, "b": 16.367, "c": 5.321}, "sites": [["P", "16b", 0.0802, 0.0753, 0], ["O", "8a", 0, 0, 0.1431], ["O", "16b", 0.071, 0.3637, 0.4746], ["O", "16b", 0.0842, 0.3062, 0.0188]], "relaxed_in": "r²SCAN", "starting_structure": "a calculated one from the Materials Project"}, "ground_state": {"method": "r²SCAN", "program": "our DFT code", "energy_above_hull_meV_per_atom": 7, "magnetic_order": "none"}, "notes_on_the_results": {"notes": ["The remaining notes are on the crystal's structure and ground state.", "The crystal's relaxation began in space group P1 with 14 atoms in the primitive cell, and ended within 0.03 Å of the higher symmetry of space group Fdd2.", "The crystal lies 7 meV per atom above another structure of this formula, a measured one (COD 2003536) in space group Pnma, whose strongest bonds, judged by their lengths, form layers."]}, "run_times": {"this_property": ["Our DFT code, r²SCAN single point with Bader charges (14 atoms, 240 k-points): 14 s on 16 vCPUs (Intel Xeon)."]}}